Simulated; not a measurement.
{"formula": "Mg6Ni2Sn", "space_group": "Immm", "property": "Bader charges", "method": {"name": "r²SCAN, with Bader's analysis of the density", "program": "our DFT code", "known_error": "In our tests on over 100 crystals, our DFT code's and VASP's mean charges of an element differed by 0.01 e in the median, and by about 0.3 e at most, in perchlorates, where our DFT code's match a calculation with all the electrons."}, "notes": ["Sites are numbered by element in the order of the structure's list, and are given only where an element's atoms differ by 0.05 e or more.", "A Bader charge is not an oxidation state: in a salt it's usually smaller, and in an alloy it also counts how the atoms share the space.", "Our own script averages the atoms' charges, and gives any maximum of the density on a bond between two like atoms of a non-metal or metalloid to those atoms.", "Electrons between the atoms, as in an electride, count as an atom's unless the density has a maximum there.", "The values leave out spin–orbit coupling."], "values": {"mean_charges_e": {"Mg": 1.42, "Ni": -2.94, "Sn": -2.62}, "charges_of_unlike_sites_e": {"Mg1": 1.39, "Mg2": 1.41, "Mg3": 1.45, "Ni1": -2.77, "Ni2": -3.11, "Sn1": -2.0, "Sn2": -3.24}, "mean_basin_volumes_Å3": {"Mg": 8.1, "Ni": 37.0, "Sn": 49.0}}, "structure": {"cell": {"a": 8.239, "b": 8.912, "c": 9.363}, "sites": [["Mg", "8l", 0, 0.187, 0.167], ["Mg", "8m", 0.2869, 0, 0.2508], ["Mg", "8n", 0.3164, 0.2868, 0], ["Ni", "4e", 0.1674, 0, 0], ["Ni", "4i", 0, 0, 0.3775], ["Sn", "2b", 0, 0.5, 0.5], ["Sn", "2d", 0.5, 0, 0.5]], "relaxed_in": "r²SCAN", "starting_structure": "a calculated one from the Alexandria database"}, "ground_state": {"method": "r²SCAN", "program": "our DFT code", "energy_above_hull_meV_per_atom": 58, "magnetic_order": "none"}, "run_times": {"this_property": ["Our DFT code, r²SCAN single point with Bader charges (18 atoms, 256 k-points): 29 s on 16 vCPUs (Intel Xeon)."]}}